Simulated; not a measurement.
{"formula": "MgPtZn", "space_group": "P-62m", "property": "optical response and colour of a metal", "method": {"name": "r²SCAN", "program": "dft", "known_error": "In our tests on 21 metals, its reflectance near 633 nm missed the measured one by 4 percentage points in the median, but by 19 to 28 in copper, TiN and AuAl₂, and in an earlier test by 38 in VN."}, "notes": ["The spectrum is that of independent particles, without local fields or spin–orbit coupling. The free electrons' damping isn't calculated, but taken as 0.1 eV. The transitions between bands are smeared by 0.1 eV, and their lifetimes, which would smooth peaks and dips, are left out.", "A reflectance is a flat surface's at normal incidence, and the colour is that of its mirror reflection in daylight. They and ε are means over polarisations. The film is free-standing and has that mean ε, and the sunlight is AM1.5G. The sphere is far smaller than the wavelength, and a value for a range is a mean over photon energy.", "The lowest plasmon is taken as the first energy at which ε₁ rises through zero with an ε₂ under 2, or under 5 if that zero is sharp. The strongest peak of energy loss can lie far higher."], "structure": {"cell": {"a": 6.64, "c": 3.911}, "sites": [["Mg", "3f", 0.417, 0, 0], ["Pt", "1a", 0, 0, 0], ["Pt", "2d", "1/3", "2/3", 0.5], ["Zn", "3g", 0.7499, 0, 0.5]], "relaxed_in": "r²SCAN", "starting_structure": "a calculated one from the Alexandria database"}, "values": {"unscreened_plasma_energy_of_free_electrons_eV": 6.25, "least_unscreened_plasma_energy_over_polarisations_eV": 5.94, "polarisation_of_plasmon_and_onset": "none, as they are those of the mean ε", "lowest_plasmon_eV": 7.64, "interband_onset_eV": null, "reflectance_percent": {"450 nm": 57, "550 nm": 73, "633 nm": 76, "650 nm": 77}, "permittivity_at_633_nm": {"ε1": -18, "ε2": 15}, "interband_ε2": {"0.5 eV": 77, "0.75 eV": 47, "1 eV": 37, "1.25 eV": 34, "1.5 eV": 24, "2 eV": 13, "3 eV": 9.5, "5 eV": 4.9}, "plasmonic_quality_−ε1/ε2_at_633_nm": 1.2, "colour_CIELAB": {"L*": 88, "a*": -1, "b*": 12, "C*": 12}, "sunlight_absorbed_by_an_opaque_piece_percent": 26, "daylight_through_a_10_nm_film_percent": 30, "width_of_hyperbolic_range_eV": 0.0, "absorption_of_a_small_sphere_in_water_um2_per_um3": {"400 to 700 nm": 20, "700 to 1350 nm": 3.2}, "mean_interband_ε2_from_800_to_2500_nm": 40}, "ground_state": {"method": "r²SCAN", "program": "dft", "energy_above_hull_meV_per_atom": 25, "magnetic_order": "none"}, "notes_on_the_results": {"notes": ["The free electrons' plasma energy is 6.25 eV (6.4 across c and 5.9 along c). With the transitions between bands, the lowest plasmon lies at 7.64 eV, where the mean ε₁ rises through zero and ε₂, with the free electrons' part, is 1.7. By axis, the lowest plasmons are: 7.73 eV across c and 7.51 eV along c.", "The mean ε₂ of the transitions between bands is already over 1 at 0.3 eV, the lowest energy that is looked at, so no onset is given. A clear window, in which it stays under 1 just above the plasmon, is looked for only where the plasmon lies under 5 eV.", "At 633 nm, depending on the polarisation, it reflects 78% across c and 73% along c, a contrast of 5 points.", "The absorption of a small sphere of it in water has no strong, clear peak between 0.5 and 5 eV, but rises to 104 μm² per μm³ by 5 eV. The sphere's plasmon needs ε₁ near −3.5 and a small ε₂.", "From 7.52 eV to 7.72 eV, ε₁ is negative for one polarisation and positive for another. But to count as hyperbolic it has to be larger in size than ε₂ in both, and no such range is 0.05 eV wide. Within that stretch it comes nearest at 7.60 eV, where ε is −0.19 + 1.8i across c and 0.17 + 1.5i along c.", "The remaining notes are on the crystal's structure and ground state.", "The crystal lies 25 meV per atom above another structure of this formula, one built by analogy with a form of MgCoZn, in space group Imma."]}, "run_times": {"this_property": ["r²SCAN single point with independent-particle optics (9 atoms, 539 k-points, 122 bands, k·p interpolation between the k-points): 1.9 min on 4 vCPUs (Intel Xeon)."]}}